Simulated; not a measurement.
{"formula": "LaFeBC", "space_group": "P4/nmm", "property": "electric field gradients and quadrupole couplings", "method": {"name": "r²SCAN", "program": "dft", "known_error": "In our tests on 74 crystals, none a known magnet or with a U, 83 quadrupole couplings lay typically 10% from the measured ones, but small ones can be far off, and in four salts with nearly degenerate d orbitals Fe's Mössbauer splittings were mostly 1.6 to 3 times too large."}, "notes": ["The gradients are for atoms at rest. Vzz is the tensor's principal value of largest size. A coupling is the size of eQVzz/h, for the isotope's tabulated quadrupole moment Q (Stone, IAEA, INDC(NDS)-0833, 2021).", "The gradients are those of the magnetic state, whose order, uneven filling of the orbitals or slight distortion can give a site a gradient or an asymmetry that the structure's symmetry forbids. Where it makes a site's atoms differ, the largest is given. An NQR line leaves out the hyperfine field of that order, which would split it.", "The remaining notes are on the crystal's structure and ground state.", "r²SCAN puts the magnetic metals Cr, Fe and Co too low in energy beside many of their compounds, so one that has been made can seem unstable, most of all where that element is among its competing phases.", "r²SCAN can give a metal moments that are too large, or that the real one lacks, and can choose the wrong order."], "caution": "Some of these results are doubtful; see the notes after them.", "structure": {"origin_choice": 2, "cell": {"a": 3.787, "c": 8.133}, "sites": [["La", "2c", 0.25, 0.25, 0.3317], ["Fe", "2a", 0.75, 0.25, 0], ["B", "2c", 0.25, 0.25, 0.8436], ["C", "2c", 0.25, 0.25, 0.6618]], "relaxed_in": "r²SCAN", "starting_structure": "a guess, made by putting other elements into a known structure and scaling its cell"}, "values": {"sites": {"La": {"Vzz_1e21_V_per_m2": 8.07, "asymmetry": 0.0, "isotope": "139La", "quadrupole_coupling_size_MHz": 40.2, "highest_NQR_line_MHz": 8.62}, "Fe": {"Vzz_1e21_V_per_m2": 7.05, "asymmetry": 0.0}, "B": {"Vzz_1e21_V_per_m2": -1.84, "asymmetry": 0.0, "Vzz_axis": "along c (towards a neighbouring C)", "isotope": "11B", "quadrupole_coupling_size_MHz": 1.8, "highest_NQR_line_MHz": 0.902}, "C": {"Vzz_1e21_V_per_m2": -2.4, "asymmetry": 0.0}}}, "ground_state": {"method": "r²SCAN", "program": "dft", "energy_above_hull_meV_per_atom": 180, "magnetic_order": "antiferromagnetic"}, "notes_on_the_results": {"notes": ["By Löwdin's projections, B's p orbital along the axis of Vzz holds 1.01 electrons, and the two across it 0.85 each on average. These counts move charge from anions to cations, so they compare only between sites with like neighbours, and to about 0.03 electron. In our tests an imbalance of under 0.2 electron followed the gradient poorly.", "At La, Fe and C, a coarser mesh of k-points may change the gradient by up to a quarter, or by 0.04 × 10²¹ V/m² where it is small."]}, "run_times": {"this_property": ["r²SCAN single point with electric field gradients, 2 runs (16 atoms, spin-polarised): 24 s (864 k-points) and 26 s (507 k-points) on 16 vCPUs (Intel Xeon).", "r²SCAN single point (16 atoms, 392 k-points, spin-polarised): 29 s on 16 vCPUs (Intel Xeon).", "Together these used 21 vCPU-minutes."]}}